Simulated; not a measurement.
{"reaction": "[AsO₂(OH)₂]⁻ + 2 H⁺ + 2 e⁻ ⇌ [AsO(OH)₂]⁻ + H₂O", "what": "Reduction of As(V) with only water's ligands, at a net charge of −1, to As(III), with a proton for each electron", "about": "An equilibrium in water at 25 °C and infinite dilution, of the sort that decides what wet etches, cleans and polishes dissolve and keep in solution. A complex here has one central atom, and is given in its lowest form found, with whatever number of bound waters that has. Ions and ligands are crossed to fill series, so many of these species would really precipitate, polymerise or react further, or form too slowly to be seen, and none of that is considered.", "series": ["Reduction of M(V) with only water's ligands, at a net charge of −1, to M(III), with a proton for each electron", "Reduction of As(V) with only water's ligands, at a net charge of q, to As(III), with a proton for each electron"], "method": {"solvent": "There are two models of the water, both inside a continuum. The fuller one gives each solute 12 explicit outer waters, beyond any that are bound to its centre. The other has no outer waters. The continuum has no hydrogen bonds, and hydrates small or highly charged ions too weakly, so without outer waters a reaction that neutralises charge is often too favourable by many powers of ten.", "structures": "The learned potential OrbMol-v2, with a cheap continuum and corrections from DFT, searched the number of bound waters, the donors, the protons' places, the shape and the conformation. The lowest forms were then relaxed in B3LYP-D4 by PySCF, in C-PCM water with SMD's radii, with def2-SVP on H to F, def2-TZVP on heavier atoms (less the main groups' f functions), and diffuse functions on N, chalcogens and halogens. They were ranked by their free energy in ωB97M-V, the main method, less 8 kJ/mol for each bound water, which is our estimate of its gain from outer waters. The lowest was given outer waters, as were any close second and any likely form with one or two more bound waters, which may last only among outer ones. The lowest of those was then taken, by that method and the potential's vibrations, or by DFT's own where those were in doubt. It's used in every method. The model with no outer waters uses the form from which that cluster was begun, which needn't be its own lowest. Except under its clusters, a species is described below as it is with no outer waters.", "outer_waters": "The learned potential searched about 250 arrangements of the outer waters on that form, and B3LYP-D4 relaxed the whole of the likeliest cluster in which the solute keeps its protons and ligands. Its vibrations are from one-sided differences of DFT's forces, less the potential's estimate of their anharmonic error. A solute X has the chemical potential of X(H₂O)₁₂, less that of (H₂O)₁₂ at a twelfth of the liquid's concentration. One minimum so stands for the liquid's many arrangements. Bound waters may come off as it relaxes, which leaves more than 12 outer ones, and those further ones are subtracted at water's own chemical potential. The solute's conformation isn't searched again among the waters, so it may keep an inner hydrogen bond that they would really open. A free ligand, or an ion with only water's ligands, usually has the mean of two or three independent searches. Any CCSD(T) value with outer waters is ωB97M-V's, plus what CCSD(T) changes in the reaction without them, in which each proton is for this counted as H₃O⁺ less H₂O. There is none if a species has another form among the waters.", "free_energies": "All methods share the terms for nuclear motion: a rigid rotor with B3LYP-D4's unscaled harmonic vibrations, from differences of its forces, with Grimme's free-rotor entropy for modes under about 100 cm⁻¹. Small imaginary wavenumbers, which waters' nearly free turns often give, count as real. The terms include the spin's multiplicity and the symmetry number, which for a complex and its clusters is that of its donors on the nearest ideal polyhedron, halved if it's chiral and its ligand isn't. A linear complex has the whole molecule's, if that is larger. Other forms, conformers and orbital degeneracy aren't counted. Solutes are at 1 mol/L, and water is the pure liquid.", "energies": "Final energies are single points by PySCF, in the def2-TZVPD basis with density fitting, in SMD's continuum of water at 25 °C, with SMD18's radii for Br and I and at least 2 Å for each metal. Elements past Kr have def2's scalar-relativistic core potentials, and there is no other relativity, no spin–orbit coupling and no counterpoise correction. The second continuum is C-PCM, with 1.2 times the van der Waals radii (1.32 Å for H, and at least 2.4 Å for metals) and no surface tensions. The values in a vacuum are on the same structures. There most ions with two or more negative charges don't bind their last electrons, which only the basis holds in. CCSD(T) is a composite estimate of its basis limit in a vacuum, with ωB97M-V's solvation energy added: Hartree–Fock in quadruple zeta, MP2's correlation extrapolated from triple and quadruple zeta (both by PySCF), and Psi4's DLPNO-CCSD(T) less its local MP2 in triple zeta, with its normal cut-offs, but for a tight one on pairs and looser ones on triples. The bases are jun-cc-pV(n+d)Z for H, B to F and Al to Cl, cc-pwCVnZ for the d block, and aug-cc-pwCVnZ less its highest diffuse shell for the heavier p block, with core potentials from Cu on. The d block's outer cores and the heavier p block's d shells are correlated, and other cores are frozen. On 14 small reactions of ours, the local approximation was 0.014 eV (0.6% of their mean size) from canonical CCSD(T) on average, and at most 0.04 eV (3%), and bound every complex a little too weakly.", "water": "With outer waters, a water molecule's chemical potential is the step from (H₂O)₁₂ to (H₂O)₁₃, by the means of about 16 searches of each. Without them, it's that of one molecule in the continuum, at 55.34 mol/L.", "electrons": "The electron is at the standard hydrogen electrode, with H₂ gas at 1 bar calculated in the same method.", "properties": "Charges, spins and Wiberg's bond orders are of ωB97M-V's orbitals in SMD, in intrinsic atomic orbitals that are built on the free atoms' Hartree–Fock orbitals. The frontier levels are that calculation's too, where the lowest empty one is often a diffuse state, and the dipole is about the centre of mass.", "tests": "Of 464 species that were searched again with twice the starts, 13 came out over 14 kJ/mol lower with outer waters, which is 2.5 powers of ten in a constant, and 13 as much higher. The largest fall was 25 kJ/mol. Of 925 searches of outer waters on ions that had several, 1 ended over 25 kJ/mol above their middle one, or the lower of two. Such a stray is left out, but wouldn't be noticed in a complex with a ligand, which nearly always has only one. In 189 reactions with no outer waters, ωB97M-V/def2-QZVPPD was 2.9 kJ/mol from the main method on average (4.2% of their free energies' mean size). In 189 reactions with no outer waters, ωB97M-V by Psi4 was 0.9 kJ/mol from the main method on average (1.3% of their free energies' mean size).", "runs": "The runs below include those on rival forms, whose warnings needn't apply to the forms that are used."}, "results": [{"model": "with 12 outer waters", "equation": "[AsO₂(OH)₂]⁻ + 2 H⁺ + 2 e⁻ ⇌ [AsO(OH)₂]⁻ + H₂O", "known_error": "Against 76 potentials that were measured, or follow from measured constants, ωB97M-V's values with 12 outer waters were 0.20 V off on average (34% of their mean size), with a mean error of +0.12. The other methods' average misses were: PBE0-D3(BJ) 0.19, r²SCAN-D4 0.31, CCSD(T) 0.08 (on 12). Between like-charged cases that differ only in the ion or the ligand, the 104 changes were off by 35% of their measured mean size, and 96% of the 83 of 0.2 V or more had the right sign. Within one oxidation state, the 46 changes were off by 14% of their measured mean size, and 100% of the 35 of 0.2 V or more had the right sign. The check of ωB97M-V, whose marks were 0.3 V, 50% and 85%, was passed. For the 6 with this case's charges, the mean error was +0.17, with a standard deviation of 0.39. For the 4 with this ion, the mean error was −0.14. For the 47 with only water's ligands, the mean error was +0.14, with a standard deviation of 0.27.", "scatter": "Independent searches of one solute's outer waters scatter by about 6 kJ/mol, which here is a standard deviation of about 0.02 in the value.", "standard potential against the hydrogen electrode, in V": {"ωB97M-V": 0.28, "PBE0-D3(BJ)": 0.27, "r²SCAN-D4": 0.21, "CCSD(T)": 0.3}, "agreement": "The 4 methods agree in sign, and span 0.09, or 32% of ωB97M-V's value. They share the structures and the model of the water, whose errors aren't in that spread."}, {"model": "with no outer waters", "equation": "[AsO₂(OH)₂]⁻ + 2 H⁺ + 2 e⁻ ⇌ [AsO(OH)₂]⁻ + H₂O", "known_error": "Against 76 potentials that were measured, or follow from measured constants, ωB97M-V's values with no outer waters were 0.47 V off on average (83% of their mean size), with a mean error of +0.43. The other methods' average misses were: PBE0-D3(BJ) 0.36, r²SCAN-D4 0.27, LC-ωPBE-D3(BJ) 0.44, CCSD(T) 0.29 (on 12). Between like-charged cases that differ only in the ion or the ligand, the 104 changes were off by 29% of their measured mean size, and 99% of the 83 of 0.2 V or more had the right sign. Within one oxidation state, the 46 changes were off by 18% of their measured mean size, and 100% of the 35 of 0.2 V or more had the right sign. The check of ωB97M-V, whose marks were 0.3 V, 50% and 85%, was missed. For the 6 with this case's charges, the mean error was +0.29, with a standard deviation of 0.45. For the 4 with this ion, the mean error was −0.11. For the 47 with only water's ligands, the mean error was +0.43, with a standard deviation of 0.37.", "standard potential against the hydrogen electrode, in V": {"ωB97M-V": 0.35, "PBE0-D3(BJ)": 0.33, "r²SCAN-D4": 0.25, "LC-ωPBE-D3(BJ)": 0.27, "CCSD(T)": 0.37}, "agreement": "The 5 methods agree in sign, and span 0.12, or 34% of ωB97M-V's value. They share the structures and the model of the water, whose errors aren't in that spread.", "in_another_continuum": {"ωB97M-V in C-PCM": 0.36}}], "change_per_unit_of_pH_V": -0.059, "free_energy's_parts_kJ_per_mol, with H₂ as the reductant": {"ωB97M-V energy in a vacuum": -84.2, "ωB97M-V SMD solvation": -2.3, "B3LYP-D4 nuclear motion, with spin and symmetry": 18.8, "total with no outer waters": -67.7, "ωB97M-V change to the model with outer waters": 14.1, "total with 12 outer waters": -53.7}, "species": [{"species": "[AsO₂(OH)₂]⁻", "spin": "singlet", "coordination_number": 4, "shape": "tetrahedral", "bonds_to_the_centre": [{"donor": "O", "B3LYP-D4_lengths_Å": [1.654, 1.66], "ωB97M-V_bond_orders": [1.12, 1.11]}, {"donor": "OH", "B3LYP-D4_lengths_Å": [1.787, 1.787], "ωB97M-V_bond_orders": [0.69, 0.69]}], "ωB97M-V_charges_e": {"As": 2.11, "OH, on average": -0.45, "O, on average": -1.1}, "most_positive_proton": {"on": "O", "ωB97M-V_charge_e": 0.419, "B3LYP-D4_bond_length_Å": 0.973}, "ωB97M-V_levels_eV": {"highest filled": -10.244, "lowest empty": 0.754}, "ωB97M-V_dipole_D": 7.17, "ωB97M-V_SMD_solvation_energy_kJ_per_mol": -327.8, "CCSD_T1_diagnostic": 0.016, "B3LYP-D4_zero_point_energy_kJ_per_mol": 85.8, "symmetry_number": 2, "searched": {"relaxations by the learned potential": 264, "constitutions ranked by DFT": 10, "forms that DFT began to relax": 4}, "B3LYP-D4_harmonic_wavenumbers_cm⁻¹": "173 214 255 276 295 302 304 632 639 846 894 1001 1026 3746 3749", "B3LYP-D4_atoms_Å": "As 0.000 0.000 0.000; O -0.027 0.484 1.719; O 0.230 -1.770 0.091; O -1.548 0.215 -0.543; O 1.306 0.694 -0.755; H 0.882 0.533 2.064; H 1.168 -1.972 0.254", "its_clusters_with_outer_waters": [{"hydrogen_bonds_given_to_the_outer_waters": 2, "hydrogen_bonds_taken_from_them": 6, "ωB97M-V_charge_on_them_e": -0.26, "B3LYP-D4_bonds_to_the_centre_Å": {"O": [1.666, 1.681], "OH": [1.752, 1.754]}, "ωB97M-V_chemical_potential_less_that_with_no_outer_waters_kJ_per_mol": -14.2}, {"hydrogen_bonds_given_to_the_outer_waters": 2, "hydrogen_bonds_taken_from_them": 8, "ωB97M-V_charge_on_them_e": -0.33, "B3LYP-D4_bonds_to_the_centre_Å": {"O": [1.673, 1.679], "OH": [1.744, 1.756]}, "ωB97M-V_chemical_potential_less_that_with_no_outer_waters_kJ_per_mol": -25.2}, {"hydrogen_bonds_given_to_the_outer_waters": 2, "hydrogen_bonds_taken_from_them": 7, "ωB97M-V_charge_on_them_e": -0.28, "B3LYP-D4_bonds_to_the_centre_Å": {"O": [1.665, 1.678], "OH": [1.757, 1.757]}, "ωB97M-V_chemical_potential_less_that_with_no_outer_waters_kJ_per_mol": -21.3}], "the_first_cluster's_B3LYP-D4_atoms_Å": "As 0.000 0.000 0.000; O 0.767 0.416 1.520; O -0.280 -1.728 0.111; O -1.500 0.723 -0.045; O 1.031 0.331 -1.286; H 1.746 0.594 1.413; H 0.593 -2.248 0.172; O 3.401 -0.984 -0.854; H 2.557 -0.531 -1.104; H 3.704 -0.451 -0.096; O 2.571 2.529 -0.915; H 3.190 2.575 -1.659; H 1.970 1.765 -1.123; O -3.841 -3.235 0.555; H -3.831 -4.203 0.605; H -3.323 -3.015 -0.262; O 1.973 -3.026 0.320; H 2.115 -2.957 1.298; H 2.586 -2.362 -0.082; O -2.296 -2.578 -1.598; H -1.511 -2.362 -1.047; H -2.540 -1.700 -1.978; O -0.306 -2.111 3.951; H -0.495 -2.533 4.802; H -1.172 -2.118 3.462; O 2.184 -2.727 3.026; H 2.452 -3.533 3.492; H 1.264 -2.541 3.345; O -2.671 0.051 -2.440; H -1.879 0.151 -3.016; H -2.331 0.345 -1.558; O -0.178 0.281 -3.713; H 0.290 0.318 -2.836; H -0.019 1.146 -4.118; O 3.370 1.019 1.195; H 3.808 1.467 1.934; H 3.241 1.703 0.489; O -2.743 -1.972 2.781; H -2.871 -1.015 2.573; H -3.075 -2.454 1.989; O -2.960 0.709 2.192; H -3.855 0.969 1.928; H -2.422 0.736 1.352"}, {"species": "[AsO(OH)₂]⁻", "spin": "singlet", "coordination_number": 3, "shape": "trigonal pyramidal", "bonds_to_the_centre": [{"donor": "O", "B3LYP-D4_lengths_Å": [1.701], "ωB97M-V_bond_orders": [1.14]}, {"donor": "OH", "B3LYP-D4_lengths_Å": [1.879, 1.879], "ωB97M-V_bond_orders": [0.68, 0.68]}], "ωB97M-V_charges_e": {"As": 1.24, "OH, on average": -0.54, "O": -1.17}, "most_positive_proton": {"on": "O", "ωB97M-V_charge_e": 0.373, "B3LYP-D4_bond_length_Å": 0.974}, "ωB97M-V_levels_eV": {"highest filled": -8.835, "lowest empty": 1.346}, "ωB97M-V_dipole_D": 2.28, "ωB97M-V_SMD_solvation_energy_kJ_per_mol": -299.2, "CCSD_T1_diagnostic": 0.0178, "B3LYP-D4_zero_point_energy_kJ_per_mol": 73.1, "symmetry_number": 1, "searched": {"relaxations by the learned potential": 264, "constitutions ranked by DFT": 9, "forms that DFT began to relax": 8}, "B3LYP-D4_harmonic_wavenumbers_cm⁻¹": "161 205 265 291 302 468 506 784 875 901 3730 3732", "B3LYP-D4_atoms_Å": "As 0.000 0.000 0.000; O 0.523 -1.362 1.185; O -1.192 -0.814 -0.900; O -1.073 0.938 1.225; H -0.222 -1.978 1.300; H -1.908 0.452 1.345", "its_clusters_with_outer_waters": [{"hydrogen_bonds_given_to_the_outer_waters": 2, "hydrogen_bonds_taken_from_them": 6, "ωB97M-V_charge_on_them_e": -0.4, "B3LYP-D4_bonds_to_the_centre_Å": {"O": [1.73], "OH": [1.854, 1.857]}, "ωB97M-V_chemical_potential_less_that_with_no_outer_waters_kJ_per_mol": -11.2}, {"hydrogen_bonds_given_to_the_outer_waters": 2, "hydrogen_bonds_taken_from_them": 6, "ωB97M-V_charge_on_them_e": -0.39, "B3LYP-D4_bonds_to_the_centre_Å": {"O": [1.733], "OH": [1.838, 1.871]}, "ωB97M-V_chemical_potential_less_that_with_no_outer_waters_kJ_per_mol": -17.6}, {"hydrogen_bonds_given_to_the_outer_waters": 2, "hydrogen_bonds_taken_from_them": 7, "ωB97M-V_charge_on_them_e": -0.45, "B3LYP-D4_bonds_to_the_centre_Å": {"O": [1.724], "OH": [1.862, 1.866]}, "ωB97M-V_chemical_potential_less_that_with_no_outer_waters_kJ_per_mol": -16.8}], "the_first_cluster's_B3LYP-D4_atoms_Å": "As 0.000 0.000 0.000; O 0.167 -1.708 0.709; O -1.091 -0.304 -1.308; O -1.204 0.641 1.255; H -0.705 -2.161 0.875; H -2.145 0.553 0.962; O -0.756 -5.472 0.341; H -0.802 -6.214 0.962; H 0.136 -5.063 0.491; O -4.452 -2.021 -3.383; H -3.988 -1.246 -3.797; H -5.390 -1.777 -3.375; O -2.798 1.588 -2.022; H -2.361 2.450 -2.090; H -2.080 0.943 -1.736; O -3.259 -1.779 -0.877; H -3.713 -1.923 -1.739; H -2.423 -1.266 -1.086; O -2.113 -3.168 1.151; H -1.739 -4.031 0.859; H -2.630 -2.825 0.385; O 1.916 -4.076 3.537; H 1.626 -3.128 3.564; H 1.199 -4.571 3.962; O -0.946 0.107 3.914; H -1.056 0.335 2.954; H -0.778 0.953 4.355; O 1.592 -4.108 0.742; H 1.754 -4.177 1.711; H 1.195 -3.214 0.636; O -3.000 0.074 -4.380; H -3.022 0.710 -3.630; H -2.104 -0.331 -4.299; O -3.902 0.579 0.410; H -3.695 1.143 -0.364; H -3.851 -0.328 0.023; O 1.264 -1.460 3.225; H 0.554 -0.936 3.659; H 0.928 -1.551 2.300; O -0.537 -1.065 -3.775; H -0.643 -0.781 -2.818; H 0.229 -0.571 -4.102"}], "run_times": ["a search by a learned potential (OrbMol-v2, with a cheap continuum), with single points by B3LYP-D4 in C-PCM water in PySCF, 3 runs (3 to 13 atoms): 18 to 59 s each on 8 vCPUs (AMD EPYC, Intel Xeon).", "relaxation of the likeliest forms by B3LYP-D4 in C-PCM water, in PySCF (13 atoms): 96 s on 8 vCPUs (Intel Xeon).", "a search by a learned potential (OrbMol-v2, with a cheap continuum), with single points and forces by B3LYP-D4 in C-PCM water in PySCF, 2 runs (9 to 13 atoms): 88 to 102 s each on 8 vCPUs (AMD EPYC).", "relaxation of the likeliest forms by B3LYP-D4 in C-PCM water, in PySCF, 3 runs (3 to 9 atoms): 17 to 103 s each on 4 vCPUs (AMD EPYC).", "vibrations by B3LYP-D4 in C-PCM water, in PySCF, 4 runs (2 to 7 atoms): 5 to 76 s each on 4 vCPUs (AMD EPYC).", "def2-TZVPD single points in PySCF, in four functionals in SMD water, and in ωB97M-V also in C-PCM and a vacuum, 7 runs (2 to 7 atoms): 5 to 79 s each on 4 vCPUs (AMD EPYC).", "a search for forms with more bound waters by a learned potential (OrbMol-v2, with a cheap continuum), with single points by B3LYP-D4 in C-PCM water in PySCF, 2 runs (9 to 13 atoms): 23 to 39 s each on 8 vCPUs (AMD EPYC).", "a search of outer waters by a learned potential (OrbMol-v2, with a cheap continuum), 6 runs (42 to 43 atoms): 423 to 687 s each on 32 vCPUs (AMD EPYC, Intel Xeon).", "relaxation with outer waters by B3LYP-D4 in C-PCM water, in PySCF, 6 runs (42 to 43 atoms): 324 to 1,207 s each on 16 vCPUs (AMD EPYC, Intel Xeon).", "vibrations with outer waters by B3LYP-D4 in C-PCM water, in PySCF, 6 runs (42 to 43 atoms): 1,421 to 2,096 s each on 32 vCPUs (AMD EPYC, Intel Xeon).", "def2-TZVPD single points in PySCF, in three functionals in SMD water, 6 runs (42 to 43 atoms): 500 to 713 s each on 16 vCPUs (AMD EPYC).", "relaxation by B3LYP-D4 in C-PCM water, in PySCF (2 atoms): 17 s on 4 vCPUs (AMD EPYC)."]}